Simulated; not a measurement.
{"formula": "Fr2LiRh3F12", "space_group": "R-3m", "property": "band gap", "method": {"name": "HSE06, without phonons or spin–orbit coupling, but for the values that name the coupling", "program": "dft", "known_error": "In our tests on 13 compounds of Ru, Rh or Os without moments, to which it gave under 2.3 eV, HSE06's gap was always wider than the measured one, by 0.35 eV on average."}, "notes": ["If this gap lies between the filled and the empty d levels of Rh, excitations within that shell can absorb light far below it.", "The change that spin–orbit coupling makes to the gap is from HSE06 made self-consistent with it.", "Coordinates of k are in the reciprocal axes of the conventional cell.", "The remaining notes are on the crystal's structure and ground state.", "Nearly all the compounds of Fr from which the hull is built are copies of like elements' compounds, so a missing competing phase is likelier than usual."], "structure": {"cell": {"a": 7.295, "c": 18.404}, "sites": [["Fr", "6c", 0, 0, 0.3665], ["Li", "3a", 0, 0, 0], ["Rh", "9d", 0.5, 0, 0.5], ["F", "18h", 0.1323, 0.8677, 0.9373], ["F", "18h", 0.1348, 0.8652, 0.1913]], "relaxed_in": "r²SCAN", "starting_structure": "a guess, made by putting other elements into another crystal's structure, with its cell estimated from like compounds, by learned potentials and a fit to DFT's volumes"}, "values": {"band_gap_eV": 3.4, "gap_type": "direct", "valence_top_at": "Γ", "conduction_bottom_at": "Γ", "least_direct_gap_eV": 3.4, "band_gap_with_spin_orbit_eV": 3.26, "least_direct_gap_with_spin_orbit_eV": 3.26}, "ground_state": {"method": "r²SCAN", "program": "dft", "energy_above_hull_meV_per_atom": 0, "band_gap_eV": 1.56, "band_gap_with_spin_orbit_eV": 1.47, "magnetic_order": "none"}, "notes_on_the_results": {"notes": ["The conduction bands are as low at the zone-boundary point k = (0, 0, 1.5), to within 0.01 eV."]}, "run_times": {"this_property": ["HSE06 single point with band energies (18 atoms, 50 k-points, bands at 2 k-points): 24 s on 32 vCPUs (Intel Xeon).", "HSE06 single point with band energies (18 atoms, 16 k-points, bands at 1 k-point): 13 s on 16 vCPUs (Intel Xeon).", "HSE06+SOC single point with band energies (18 atoms, 16 k-points, bands at 1 k-point): 4.0 min on 32 vCPUs (Intel Xeon).", "Together these used 2.4 vCPU-hours."]}}